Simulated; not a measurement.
{"formula": "SrMg6Sn6", "space_group": "Immm", "property": "Bader charges", "method": {"name": "r²SCAN, with Bader's analysis of the density", "program": "our DFT code", "known_error": "In our tests on over 100 crystals, our DFT code's and VASP's mean charges of an element differed by 0.01 e in the median, and by about 0.3 e at most, in perchlorates, where our DFT code's match a calculation with all the electrons."}, "notes": ["Sites are numbered by element in the order of the structure's list, and are given only where an element's atoms differ by 0.05 e or more.", "A Bader charge is not an oxidation state: in a salt it's usually smaller, and in an alloy it also counts how the atoms share the space.", "Our own script averages the atoms' charges, and gives any maximum of the density on a bond between two like atoms of a non-metal or metalloid to those atoms.", "Electrons between the atoms, as in an electride, count as an atom's unless the density has a maximum there.", "The values leave out spin–orbit coupling.", "The remaining notes are on the crystal's structure and ground state.", "r²SCAN puts grey tin, the reference for Sn, about 0.1 eV per atom too far below white tin, the metal (against the real difference in Mehl et al., arXiv:2010.07168). So a metal's formation energy can be about 0.1 eV too high for each Sn atom, as our fit to measured intermetallics also finds, with a wide scatter. That changes its energy above the hull only where elemental Sn is a competing phase."], "values": {"mean_charges_e": {"Sr": 1.33, "Mg": 1.49, "Sn": -1.71}, "charges_of_unlike_sites_e": {"Sn1": -1.39, "Sn2": -2.0, "Sn3": -1.73}, "mean_basin_volumes_Å3": {"Sr": 20.1, "Mg": 7.6, "Sn": 43.6}}, "structure": {"cell": {"a": 6.284, "b": 9.479, "c": 11}, "sites": [["Sr", "2a", 0, 0, 0], ["Mg", "4h", 0, 0.2217, 0.5], ["Mg", "8k", 0.25, 0.25, 0.25], ["Sn", "4g", 0, 0.3482, 0], ["Sn", "4i", 0, 0, 0.3101], ["Sn", "4j", 0.5, 0, 0.1473]], "relaxed_in": "r²SCAN", "starting_structure": "a calculated one from the Alexandria database"}, "ground_state": {"method": "r²SCAN", "program": "our DFT code", "energy_above_hull_meV_per_atom": 119, "magnetic_order": "none"}, "run_times": {"this_property": ["Our DFT code, r²SCAN single point with Bader charges (13 atoms, 288 k-points): 19 s on 16 vCPUs (Intel Xeon)."]}}